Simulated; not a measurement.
{"reaction": "PdCp2 → PdCp + Cp", "what": "Loss of Cp from bis(cyclopentadienyl)palladium as a radical, in the gas", "ligands": {"Cp": "cyclopentadienyl"}, "about": "Each species is calculated as one uncharged molecule in vacuum, in its lowest form found, whatever its form in a real solid, liquid or vapour. Molecules are chosen to fill series, and some have never been made.", "series": ["Loss of Cp from MCp2 as a radical, in the gas", "Loss of X from PdX2 as a radical, in the gas"], "method": {"program": "The DFT code, in Gaussian basis sets, with all electrons and scalar relativity (X2C).", "structures": "Shapes, conformers and spins were searched with the learned potential OrbMol-v2. The lowest few of each spin were then relaxed in PBE0-D3(BJ), which also gave the harmonic vibrations. That used x2c-TZVPPall on C and H, and the energies' basis on other atoms.", "energies": "Single points on those structures, each with a search for lower electronic states, in x2c-TZVPPall (quadruple zeta from K on) with added diffuse functions, and with no counterpoise correction. Open shells are unrestricted, and so is a singlet where that lowers it. Each species has the spin that is lowest in ωB97M-V, which is the main method. ωB97M(2) is a double hybrid. Its second-order term can fail badly for a partly filled d shell, above all in the first row.", "CCSD(T)": "On restricted Hartree–Fock orbitals, in x2c-TZVPPall, plus MP2's change on going to x2c-QZVPPall with added diffuse functions. Hf to Hg instead have cc-pwCVTZ-PP and cc-pwCVQZ-PP, with core potentials. The valence is correlated, with any shells just under it, and the rest is frozen. It isn't extrapolated to a complete basis.", "thermal_terms": "An ideal gas at 1 bar, of rigid rotors with PBE0-D3(BJ)'s unscaled harmonic vibrations. The entropy of modes under about 100 cm⁻¹ is damped by Grimme's formula. Only one conformer counts, so entropies and free energies of floppy molecules are rough. All the methods share these terms, and the spin–orbit shift.", "charges_and_bond_orders": "Intrinsic charges and spin populations come from the DFT code's own form of intrinsic atomic orbitals, and bond orders are Wiberg–Mayer indices in similar orbitals.", "spin_orbit_coupling": "Its shift is that of self-consistent two-component PBE0, in a triple-zeta basis with spin–orbit core potentials on heavy atoms. A light degenerate radical has its first-order lowering instead, and a free F, Cl or Br atom has its hydride's shift plus that lowering (an atom's from the DFT code's built-in PBE atom)."}, "check_against_measurements": "This reaction counts as unchecked, as the check had too few cases like it. On 30 measured transition metals' bond enthalpies (nearly all to F, Cl or methyl, and none of them to Zr or Hf), ωB97M-V is off by a mean of 18 kJ/mol (4.8%), and passes the marks that were set beforehand.", "check_of_the_search": "Of 139 random reactions that were searched again, with 2.5 times the effort and other random starts, 0 of 263 species and 2 of 32 saddles came out over 4 kJ/mol lower. The largest fall in a barrier was 41 kJ/mol (13%). The reaction enthalpies moved by a mean of 0.1 kJ/mol (0.04%). That leaves out 1 whose repeat hadn't ended.", "doubts": ["Some of these results are doubtful; see the notes after them."], "products_less_reactants": {"enthalpy_at_298_K_kJ_per_mol": {"ωB97M-V": 232.1, "PBE0-D3(BJ)": 248.5, "r²SCAN-D4": 268.6, "ωB97M(2)": 264.6, "CCSD(T)": 265.0}, "agreement": "The 5 values agree on its sign. They span 36 kJ/mol, or 16% of ωB97M-V's.", "its_parts_kJ_per_mol": {"ωB97M-V electronic energy": 247.9, "spin–orbit shift": -1.5, "PBE0-D3(BJ) zero-point energy": -17.4, "heating to 298 K": 3.1}, "PBE0-D3(BJ)_entropy_at_298_K_J_per_mol_K": 192, "ωB97M-V_Gibbs_energy_at_1_bar_kJ_per_mol": {"298 K": 175, "500 K": 134, "700 K": 94}, "D3(BJ)_dispersion's_part_of_PBE0's_value_kJ_per_mol": 14.7}, "the_broken_bond_in_PBE0-D3(BJ)": {"ligand": "Cp", "binds": "by 5 of its 5 possible donor atoms", "distances_Å": {"Pd–C": [2.363, 2.363, 2.363, 2.363, 2.364]}, "sum_of_those_bonds'_orders": 0.91, "ligand's_intrinsic_charge_e": -0.42, "ligand's_Bader_charge_e": -0.25, "electronic_energy_to_part_the_unrelaxed_fragments_kJ_per_mol": 289, "their_relaxation_afterwards_kJ_per_mol": {"the rest": -6, "the ligand": -18}}, "ceilings_on_the_rate": {"method": "A rough ceiling, as no path was searched: the equilibrium constant, times the rate at which the two products would rejoin if every collision of hard spheres 5 Å across did so, and at most kT/h. A barrier to rejoining, a change of spin or the need to line up makes the real rate lower, perhaps by powers of ten. It's the forward rate alone, in the high-pressure limit, so a small molecule at a reactor's pressure can be far slower, and a surface far faster. The rates aren't checked against measurements, and an error of 10 kJ/mol changes one 8-fold at 300 °C. The methods share their entropies, whose error can be tenfold too, and isn't in the spread.", "200 °C": {"log10_of_the_rate_per_s": {"PBE0-D3(BJ)": -7.5, "r²SCAN-D4": -9.7, "ωB97M(2)": -9.3, "CCSD(T)": -9.3}, "spread_across_methods_in_powers_of_ten": 4.0, "in_ωB97M-V": {"set_by": "the products' parting", "ΔH_kJ_per_mol": 232, "log10_of_the_prefactor_of_exp(−ΔH/RT)_per_s": 19.9}}, "300 °C": {"log10_of_the_rate_per_s": {"PBE0-D3(BJ)": -2.7, "r²SCAN-D4": -4.5, "ωB97M(2)": -4.2, "CCSD(T)": -4.2}, "spread_across_methods_in_powers_of_ten": 3.3, "in_ωB97M-V": {"set_by": "the products' parting", "ΔH_kJ_per_mol": 232, "log10_of_the_prefactor_of_exp(−ΔH/RT)_per_s": 19.9}}, "400 °C": {"log10_of_the_rate_per_s": {"PBE0-D3(BJ)": 0.7, "r²SCAN-D4": -0.9, "ωB97M(2)": -0.6, "CCSD(T)": -0.6}, "spread_across_methods_in_powers_of_ten": 2.8, "in_ωB97M-V": {"set_by": "the products' parting", "ΔH_kJ_per_mol": 231, "log10_of_the_prefactor_of_exp(−ΔH/RT)_per_s": 19.9}}}, "species": [{"species": "PdCp2", "name": "bis(cyclopentadienyl)palladium", "formula": "C10H10Pd", "spin": "triplet", "⟨S²⟩_in_ωB97M-V": 2.008, "spins_tried": ["singlet", "triplet"], "electronic_energies_of_other_low_spins_over_this_one_kJ_per_mol": {"singlet": {"ωB97M-V": 7.7, "PBE0-D3(BJ)": 6.9, "r²SCAN-D4": 8.4, "ωB97M(2)": -7.7}}, "starts_relaxed": {"by the learned potential": 66, "by DFT, until clearly higher": 2}, "in_PBE0-D3(BJ)": {"bonds_to_the_centre": [{"ligand": "Cp", "count": 2, "binds": "by 5 of its 5 possible donor atoms", "distances_Å": {"Pd–C": [2.363, 2.363, 2.363, 2.363, 2.364]}, "sum_of_those_bonds'_orders": 0.91, "ligand's_intrinsic_charge_e": -0.42}], "angles_degrees": {"Cp–Pd–Cp": [180]}, "centre's_charge_e": {"intrinsic": 0.84, "Bader": 0.51}, "centre's_intrinsic_spin_population": 0.94, "dipole_moment_D": 0.0, "highest_filled_level_eV": -4.7, "orbital_gap_eV": 2.85, "zero_point_energy_kJ_per_mol": 434.3, "entropy_at_298_K_J_per_mol_K": 422, "strongest_harmonic_infrared_bands_[cm⁻¹,km/mol]": [[285, 27], [771, 212], [1030, 62], [3260, 10], [3273, 6]], "atoms_Å": "Pd 0.000 0.000 0.000; C 1.627 0.037 -1.713; C 2.202 0.643 -0.569; C 2.296 -0.341 0.447; C 1.778 -1.554 -0.070; C 1.365 -1.321 -1.405; H 1.429 0.523 -2.656; H 2.519 1.671 -0.487; H 2.698 -0.193 1.438; H 1.715 -2.493 0.459; H 0.935 -2.051 -2.072; C -1.507 1.657 0.757; C -1.413 0.672 1.771; C -1.929 -0.542 1.252; C -2.341 -0.307 -0.083; C -2.080 1.051 -0.390; H -1.203 2.688 0.844; H -1.024 0.821 2.766; H -2.001 -1.479 1.783; H -2.784 -1.033 -0.747; H -2.286 1.541 -1.329"}}, {"species": "PdCp", "name": "(cyclopentadienyl)palladium", "formula": "C5H5Pd", "spin": "doublet", "⟨S²⟩_in_ωB97M-V": 0.754, "spins_tried": ["doublet", "quartet"], "starts_relaxed": {"by the learned potential": 30, "by DFT, until clearly higher": 2}, "in_PBE0-D3(BJ)": {"bonds_to_the_centre": [{"ligand": "Cp", "count": 1, "binds": "by 5 of its 5 possible donor atoms", "distances_Å": {"Pd–C": [2.298, 2.357, 2.361, 2.372, 2.375]}, "sum_of_those_bonds'_orders": 1.01, "ligand's_intrinsic_charge_e": -0.51}], "centre's_charge_e": {"intrinsic": 0.51, "Bader": 0.29}, "centre's_intrinsic_spin_population": 0.55, "dipole_moment_D": 1.54, "highest_filled_level_eV": -5.01, "orbital_gap_eV": 2.53, "zero_point_energy_kJ_per_mol": 211.5, "entropy_at_298_K_J_per_mol_K": 328, "strongest_harmonic_infrared_bands_[cm⁻¹,km/mol]": [[756, 124], [998, 19], [1043, 22], [1063, 4], [1390, 10]], "atoms_Å": "Pd 0.000 0.000 0.000; C -0.664 1.962 -0.995; C -0.395 2.310 0.366; C 0.965 2.068 0.591; C 1.564 1.644 -0.654; C 0.568 1.625 -1.637; H -1.623 2.047 -1.485; H -1.115 2.670 1.084; H 1.496 2.219 1.519; H 2.612 1.428 -0.801; H 0.696 1.381 -2.680"}}, {"species": "Cp", "name": "cyclopentadienyl radical", "formula": "C5H5", "smiles": "[CH]1C=CC=C1", "spin": "doublet", "⟨S²⟩_in_ωB97M-V": 0.767}], "notes_on_the_results": {"doubts": ["ωB97M-V's reaction energy is 33 kJ/mol below CCSD(T)'s 281 (both electronic), so the main value is unsure.", "The methods disagree on the spin of PdCp2: the singlet is lower in ωB97M(2). Every value is for the triplet.", "In PBE0-D3(BJ), PdCp keeps 1 stray imaginary mode, of up to 119i cm⁻¹, which pushing the atoms that way didn't remove."]}, "run_times": ["search over shapes, conformers and spins, with the learned potential OrbMol-v2, 3 runs (10 to 21 atoms): 20 to 447 s each on 4 vCPUs (AMD EPYC).", "PBE0-D3(BJ) relaxations and vibrations, in the DFT code (21 atoms): 803 s on 8 vCPUs (AMD EPYC).", "single points in four functionals, with PBE0's charges and bond orders, in the DFT code, 2 runs (21 atoms): 256 to 1,012 s each on 8 vCPUs (AMD EPYC).", "PBE0-D3(BJ) relaxations and vibrations, in the DFT code, 2 runs (10 to 11 atoms): 28 to 645 s each on 4 vCPUs (AMD EPYC).", "single points in four functionals, with PBE0's charges and bond orders, in the DFT code, 2 runs (10 to 11 atoms): 54 to 470 s each on 4 vCPUs (AMD EPYC).", "PBE0 single points without and with spin–orbit coupling, in the DFT code (21 atoms): 197 s on 8 vCPUs (AMD EPYC).", "CCSD(T) in a triple-zeta basis, and MP2 in a quadruple-zeta one, in the DFT code (21 atoms): 160 s on one H200.", "PBE0 single points without and with spin–orbit coupling, in the DFT code, 2 runs (10 to 11 atoms): 14 to 135 s each on 4 vCPUs (AMD EPYC).", "CCSD(T) in a triple-zeta basis, and MP2 in a quadruple-zeta one, in the DFT code (11 atoms): 773 s on 16 vCPUs (AMD EPYC).", "CCSD(T) in a triple-zeta basis, and MP2 in a quadruple-zeta one, in the DFT code (10 atoms): 66 s on 8 vCPUs (AMD EPYC).", "PBE0-D3(BJ) single points of the two unrelaxed fragments, in the DFT code (11 atoms): 29 s on 8 vCPUs (AMD EPYC)."]}